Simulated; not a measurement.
{"formula": "ScVF7", "space_group": "Cmcm", "property": "altermagnetism and spin splitting", "method": {"name": "r²SCAN+U (U = 1 eV on V)", "program": "dft", "known_error": "Its classing of a given order agreed with a second analysis for all 137 antiferromagnets in our tests, so it is as sure as the calculated order and structure."}, "notes": ["In the calculated order, spins are opposed in half of the V–V pairs at 4.90 Å and in half at 5.24 Å. The real crystal's pattern can be another.", "The remaining notes are on the crystal's structure and ground state.", "In our tests on five chlorides and bromides, the gap in r²SCAN with a U was up to 1.5 eV too narrow. We have tested no fluoride, whose gap may be several eV too narrow.", "r²SCAN+U can choose the wrong magnetic order, or give one to a crystal that really has none.", "A U can give moments to a compound with one d electron that really has none, as it does the metal SrVO₃, and VO₂, whose ions really pair."], "structure": {"cell": {"a": 5.653, "b": 15.289, "c": 5.296}, "sites": [["Sc", "4c", 0, 0.1009, 0.25], ["V", "4c", 0, 0.3652, 0.25], ["F", "4a", 0, 0, 0], ["F", "4c", 0, 0.2466, 0.25], ["F", "4c", 0, 0.4788, 0.25], ["F", "16h", 0.2359, 0.3624, 0.5007]], "relaxed_in": "r²SCAN+U (U = 1 eV on V)", "starting_structure": "a guess, made by putting other elements into another crystal's structure, and relaxing or resizing it with learned potentials"}, "values": {"is_altermagnet": false, "largest_spin_moment_within_a_sphere_μB": 0.75}, "ground_state": {"method": "r²SCAN+U", "program": "dft", "energy_above_hull_meV_per_atom": 0, "magnetic_order": "antiferromagnetic"}, "notes_on_the_results": {"notes": ["It isn't an altermagnet, since a translation takes one spin's atoms to the other's, which makes the two spins' bands the same at every k-point. None of the orders that were searched is one.", "The remaining notes are on the crystal's structure and ground state.", "The crystal's relaxation began in space group P2_1/m with 18 atoms in the primitive cell, and ended within 0.03 Å of the higher symmetry of space group Cmcm."]}}